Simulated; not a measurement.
{"formula": "ZnSnP2", "space_group": "I-42d", "property": "dielectric response", "method": {"name": "r²SCAN perturbation theory, at 0 K", "program": "dft", "known_error": "In our tests against measurements, in r²SCAN, electronic permittivities of main-group and closed-shell compounds were typically 4% too high (65 crystals), and static ones under 20 were 4% off (85, mostly measured at room temperature)."}, "notes": ["In our tests on crystals that have gaps under 1.5 eV and no Pb or Bi, the electronic permittivity was up to 40% off.", "The indices and the reflectance, at normal incidence, hold well below the gap and above the vibrations, and the polarisability is by Clausius and Mossotti's relation. A single permittivity is a mean over directions, and the single index and the reflectance follow from the mean electronic permittivity. The principal indices are listed lowest first, and the birefringence is their spread.", "Tensors have x along a and y in the plane of a and b, and a Born tensor is that of the atom at its site's listed position, with a row for each direction of the field.", "The listed frequencies are harmonic, at Γ and transverse, with each degenerate set given once. Stability away from Γ wasn't calculated.", "The static permittivity is for a cell that keeps its shape, so it leaves out any part from a piezoelectric strain.", "The values leave out spin–orbit coupling.", "The remaining notes are on the crystal's structure and ground state.", "The gap in r²SCAN is typically 20 to 30% too narrow, by our tests."], "structure": {"cell": {"a": 5.651, "c": 11.324}, "sites": [["Zn", "4a", 0, 0, 0], ["Sn", "4b", 0, 0, 0.5], ["P", "8d", 0.2283, 0.25, 0.125]], "relaxed_in": "r²SCAN", "starting_structure": "a calculated one from the Materials Project"}, "values": {"static_permittivity": 12.8, "electronic_permittivity": 10.6, "ionic_permittivity": 2.25, "refractive_index": 3.25, "principal_refractive_indices": [3.249, 3.249, 3.253], "birefringence": 0.004, "reflectance_below_the_gap": 0.28, "electronic_polarisability_Å3_per_formula_unit": 16.4, "static_permittivity_tensor": [[12.7, 0, 0], [0, 12.7, 0], [0, 0, 13.0]], "electronic_permittivity_tensor": [[10.6, 0, 0], [0, 10.6, 0], [0, 0, 10.6]], "born_charges_e": [{"site": "Zn", "mean": 1.73, "tensor": [[1.75, 0.18, 0], [-0.18, 1.75, 0], [0, 0, 1.7]]}, {"site": "Sn", "mean": 2.58, "tensor": [[2.51, -0.36, 0], [0.36, 2.51, 0], [0, 0, 2.71]]}, {"site": "P", "mean": -2.15, "tensor": [[-2.01, 0, 0], [0, -2.25, 0.08], [0, -0.03, -2.2]]}], "infrared_active_frequencies_cm-1": [86, 102, 118, 174, 310, 314, 324, 335, 356], "permittivity_that_each_adds": [0.0, 0.04, 0.0, 0.04, 0.81, 0.73, 0.45, 0.15, 0.03], "other_optical_frequencies_cm-1": [106, 202, 302, 305, 337, 353], "highest_polar_longitudinal_frequency_cm-1": 360}, "measured": ["Measured: electronic permittivity 8.08 (chalcopyrite, 300 K).", "Measured: static permittivity 10 (chalcopyrite, 300 K)."], "ground_state": {"method": "r²SCAN", "program": "dft", "energy_above_hull_meV_per_atom": 0, "magnetic_order": "none"}, "notes_on_the_results": {"notes": ["Of the 2.25 that the ions add to the mean permittivity, 0.81 comes from the vibration at 310 cm⁻¹ (kinetic energy 78% P and 18% Zn), 0.73 from that at 314 cm⁻¹ (73% P and 18% Zn) and 0.45 from that at 324 cm⁻¹ (81% P and 14% Sn). The polar vibrations' mean frequency, weighted by what each adds and taken over inverse squares, is 317 cm⁻¹. That leaves out those under 310 cm⁻¹, which together add only 0.09.", "The lowest optical vibration's kinetic energy is 48% Sn, 36% Zn and 16% P, and the highest one's 89% P."]}, "run_times": {"this_property": ["r²SCAN DFPT Γ-point phonons, permittivity and Born charges with their ground state (8 atoms, 147 k-points, 256-point k-mesh for the field's response in a reduced basis): 2.8 min on 16 vCPUs (AMD EPYC).", "r²SCAN DFPT permittivity and Born charges with their ground state (8 atoms, 600 k-points, 1,152-point k-mesh for the field's response in a reduced basis): 11 min on 16 vCPUs (Intel Xeon).", "Together these used 3.8 vCPU-hours."]}}